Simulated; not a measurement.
{"formula": "Fe4Ni3Pt4", "space_group": "Immm", "property": "band gap", "method": {"name": "HSE06, without phonons or spin–orbit coupling", "program": "dft", "known_error": "In our tests HSE06 closed several narrow gaps, of up to 0.3 eV, and an optical one of 0.75 eV. A zero can also be false where the real crystal has a lower symmetry."}, "notes": ["The remaining notes are on the crystal's structure and ground state.", "r²SCAN puts the magnetic metals Cr, Fe and Co too low in energy beside many of their compounds, so one that has been made can seem unstable, most of all where that element is among its competing phases.", "r²SCAN can give a metal moments that are too large, or that the real one lacks, and can choose the wrong order."], "values": {"band_gap_eV": 0.0}, "structure": {"cell": {"a": 2.72, "b": 3.531, "c": 29.827}, "sites": [["Fe", "4i", 0, 0, 0.093], ["Fe", "4i", 0, 0, 0.2738], ["Ni", "2a", 0, 0, 0], ["Ni", "4i", 0, 0, 0.3663], ["Pt", "4i", 0, 0, 0.1811], ["Pt", "4i", 0, 0, 0.4538]], "relaxed_in": "r²SCAN", "starting_structure": "a calculated one from the Alexandria database"}, "ground_state": {"method": "r²SCAN", "program": "dft", "energy_above_hull_meV_per_atom": 67, "band_gap_eV": 0.0, "band_gap_with_spin_orbit_eV": 0.0, "magnetic_order": "ferromagnetic"}, "notes_on_the_results": {"notes": ["Neither spin has a gap at the Fermi level in HSE06."]}, "run_times": {"this_property": ["HSE06 single point with band energies (11 atoms, 144 k-points, bands at 13 k-points, spin-polarised): 16 min on 16 vCPUs (Intel Xeon).", "HSE06 single point, with its SCF unconverged, 2 runs (11 atoms, 144 k-points, spin-polarised): 2.7 to 12 min each on 16 vCPUs (Intel Xeon).", "Together these used 8.2 vCPU-hours."]}}